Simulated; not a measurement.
{"material": "amorphous Zr₈₇Ti₁₃ oxide", "family": "amorphous high-κ oxides", "design": {"base": "Zr", "second": "Ti", "second_percent": 13, "third": null, "third_percent": 0, "fourth": null, "fourth_percent": 0, "nitrogen": 0}, "nominal_atomic_percent": {"O": 66.67, "Ti": 4.33, "Zr": 29.0}, "method": "One cell of this glass, which learned potentials quenched from the melt and DFT then relaxed. One cell's values scatter about the glass's. Springs kept the hot anions from pairing. So fast a quench leaves more disorder than a real glass has, and the composition may really crystallise or unmix. VASP then calculated the cells in r²SCAN+rVV10 at one k-point, without spin. A cell counts as relaxed if no force is over 0.15 eV/Å. A learned potential proposes how the ions follow a strain or a field, and directions in which it slides are pinned. That can leave one cell's modulus a fifth too high. The moduli are Voigt's averages, an upper bound. Neighbours are counted within 1.32 times the cation's usual distance to its three nearest anions, and their means are over the cations. The mean bond length averages each kind of bond's median. The formation energy is from the elements' crystals and molecules, whose runs had their own cutoff and k-meshes, with no correction. The electrons' responses are plain r²SCAN's. The spectrum is of independent electrons on a finer mesh, with the empty bands raised by HSE06's shift. Tauc's line is fitted where α is 30,000 to 200,000 per cm, and no gap is given where it ends well below the cells' lowest transitions. The index is at 633 nm, from ε∞ in a finite field, with that spectrum's dispersion.", "check_against_measurements": {"summary": "Against measurements on dense films and bulk glasses of oxides and oxynitrides, this method's mean error, and its root-mean-square error in a change, were: density 1% low and 5% (45 cases); Young's modulus 18% low and 21% (29 cases); index 1% high and 3% (34 cases); dielectric constant κ 3% low and 37% (76 cases); Tauc gap 13% low and 23% (31 cases, and 1 with no value). Over amorphous materials of all sorts, they were 1% high and 2% for 50 bond lengths, and 1% high and 13% for 53 coordination numbers. No formation energy or thermal conductivity was compared.", "properties": {"density": {"bar": "met", "least_change_taken_as_resolved": "12%"}, "Young's modulus": {"bar": "missed, with an error in a change of 21% (23% among films), against a bar of 11% and 64% for predicting no change", "least_change_taken_as_resolved": "26%"}, "refractive index": {"bar": "missed, with an error in a change of 4.1% among films, against a bar of 3.5% and 19% for predicting no change", "least_change_taken_as_resolved": "7%"}, "dielectric constant κ": {"bar": "missed, with an error in a change of 37% (45% among films), against a bar of 15% and 90% for predicting no change", "least_change_taken_as_resolved": "57%"}, "Tauc gap": {"bar": "missed, with an error in a change of 23%, against a bar of 9% and 39% for predicting no change", "least_change_taken_as_resolved": "26%"}, "mean bond length": {"bar": "missed, with an error in a change of 2.7% among films, against a bar of 2% and 22% for predicting no change", "least_change_taken_as_resolved": "4%"}, "mean coordination number": {"bar": "missed, with an error in a change of 13% (15% among films), against a bar of 10% and 69% for predicting no change", "least_change_taken_as_resolved": "17%"}}}, "known_limit": "In the comparison with measurements, five of nine films with much La or Zr had a calculated κ of 1.6 to 1.8 times the measured one, though two of LaLuO₃ had a third too little. So a rise in κ that comes from adding either may not be real.", "atoms_in_the_cell": {"O": 66, "Ti": 4, "Zr": 29}, "density_g_per_cm3": 5.168, "youngs_modulus_gpa": 127.8, "mean_coordination": 6.273, "mean_bond_length_angstrom": 2.103, "formation_energy_ev_per_atom": -3.605, "static_dielectric_constant": 23.643, "refractive_index": 2.192, "tauc_gap_ev": 4.448, "bulk_modulus_gpa": 127.393, "shear_modulus_gpa": 47.944, "electronic_dielectric_constant": 4.629, "hse06_gap_between_levels_at_gamma_ev": 4.487, "failures": [], "structure_from_the_learned_potential": {"cubic_cell_side_angstrom": 10.779, "positions_angstrom": {"O": [[9.284, 6.615, 9.946], [4.158, 0.103, 2.449], [9.333, 10.143, 2.642], [7.348, 1.575, 8.522], [10.267, 9.031, 7.232], [6.16, 7.076, 3.454], [4.577, 10.504, 5.071], [6.513, 8.728, 9.881], [3.134, 8.775, 3.505], [4.344, 6.281, 9.244], [5.105, 3.154, 7.424], [2.146, 2.026, 3.309], [10.48, 5.249, 1.049], [3.627, 5.527, 4.531], [10.658, 2.93, 2.812], [9.849, 3.51, 9.827], [7.065, 9.454, 4.717], [2.078, 6.288, 10.546], [4.805, 0.113, 7.885], [9.556, 8.05, 4.388], [1.703, 4.567, 8.416], [4.676, 3.729, 10.253], [5.768, 4.272, 3.627], [3.844, 2.218, 5.007], [7.441, 0.316, 0.132], [9.918, 5.709, 6.841], [4.889, 0.428, 10.453], [9.197, 2.218, 4.852], [4.761, 8.477, 1.58], [7.638, 6.824, 5.334], [10.168, 1.128, 0.589], [8.173, 7.477, 7.717], [7.252, 1.969, 2.79], [1.298, 8.339, 1.401], [7.453, 4.354, 5.636], [1.375, 4.196, 4.74], [4.484, 5.66, 1.261], [2.32, 9.342, 7.814], [1.692, 2.906, 10.73], [7.318, 7.657, 1.373], [7.797, 4.956, 2.047], [9.416, 5.203, 3.856], [9.966, 1.295, 8.412], [0.621, 7.609, 9.071], [7.726, 10.107, 7.468], [4.539, 7.727, 5.309], [7.404, 3.111, 0.211], [2.065, 1.293, 8.357], [9.33, 10.599, 5.462], [7.778, 4.639, 8.488], [1.243, 6.776, 3.684], [9.735, 7.7, 1.902], [2.236, 0.233, 0.27], [1.336, 10.533, 2.744], [4.636, 2.738, 1.921], [6.675, 10.218, 2.417], [2.311, 4.398, 2.121], [3.429, 8.726, 10.085], [1.388, 8.911, 5.199], [5.949, 5.89, 7.08], [1.379, 0.693, 5.63], [6.611, 5.609, 10.521], [2.256, 6.736, 6.654], [6.95, 1.385, 5.589], [0.278, 3.076, 6.739], [9.441, 9.227, 10.148]], "Ti": [[9.582, 8.101, 8.758], [2.795, 7.275, 4.846], [8.058, 5.631, 6.947], [1.018, 9.866, 6.639]], "Zr": [[0.473, 2.354, 4.785], [5.275, 8.973, 3.648], [5.651, 5.909, 5.079], [7.985, 3.642, 3.867], [8.749, 1.786, 10.117], [2.893, 0.267, 4.181], [5.686, 4.621, 8.649], [0.239, 7.041, 0.271], [3.618, 3.651, 3.573], [0.282, 8.753, 3.22], [8.273, 9.337, 1.038], [6.442, 10.533, 9.071], [8.01, 0.331, 3.875], [8.228, 6.855, 3.199], [5.469, 7.336, 0.092], [5.725, 1.006, 1.444], [5.137, 1.486, 6.363], [1.059, 1.601, 1.443], [0.943, 5.071, 6.627], [3.194, 10.748, 9.227], [2.632, 7.316, 8.732], [8.428, 8.68, 6.013], [0.768, 2.734, 8.775], [2.971, 9.426, 1.366], [2.988, 4.552, 0.151], [5.924, 4.3, 1.332], [8.587, 1.131, 6.9], [0.468, 4.969, 2.929], [8.612, 4.882, 10.67]]}}, "structure_relaxed_by_dft": {"cubic_cell_side_angstrom": 10.775, "positions_angstrom": {"O": [[9.277, 6.589, 9.899], [4.155, 0.11, 2.455], [9.343, 10.154, 2.657], [7.322, 1.581, 8.511], [10.273, 9.042, 7.22], [6.161, 7.075, 3.45], [4.565, 10.493, 5.08], [6.523, 8.704, 9.854], [3.128, 8.756, 3.486], [4.326, 6.242, 9.256], [5.064, 3.164, 7.413], [2.137, 2.029, 3.298], [10.465, 5.303, 1.054], [3.624, 5.525, 4.541], [10.648, 2.941, 2.805], [9.846, 3.515, 9.839], [7.056, 9.454, 4.721], [2.044, 6.304, 10.538], [4.793, 0.117, 7.888], [9.566, 8.049, 4.394], [1.71, 4.565, 8.409], [4.679, 3.724, 10.263], [5.77, 4.272, 3.631], [3.828, 2.209, 4.999], [7.456, 0.295, 0.111], [9.914, 5.704, 6.844], [4.885, 0.395, 10.458], [9.181, 2.22, 4.855], [4.786, 8.493, 1.579], [7.636, 6.819, 5.328], [10.162, 1.139, 0.58], [8.177, 7.47, 7.697], [7.251, 1.97, 2.787], [1.313, 8.33, 1.417], [7.448, 4.354, 5.638], [1.388, 4.187, 4.724], [4.474, 5.665, 1.271], [2.322, 9.321, 7.815], [1.702, 2.906, 10.713], [7.326, 7.651, 1.364], [7.795, 4.951, 2.046], [9.416, 5.201, 3.858], [9.941, 1.317, 8.413], [0.612, 7.583, 9.024], [7.746, 10.098, 7.486], [4.54, 7.729, 5.308], [7.386, 3.104, 0.213], [2.013, 1.242, 8.331], [9.317, 10.599, 5.462], [7.769, 4.617, 8.481], [1.239, 6.773, 3.711], [9.726, 7.721, 1.913], [2.235, 0.228, 0.268], [1.333, 10.536, 2.738], [4.637, 2.731, 1.93], [6.682, 10.215, 2.409], [2.306, 4.398, 2.108], [3.427, 8.711, 10.08], [1.43, 8.937, 5.203], [5.952, 5.899, 7.089], [1.37, 0.7, 5.621], [6.608, 5.604, 10.518], [2.254, 6.735, 6.654], [6.931, 1.385, 5.587], [0.284, 3.079, 6.732], [9.534, 9.136, 10.212]], "Ti": [[9.582, 8.091, 8.73], [2.797, 7.284, 4.848], [8.053, 5.618, 6.951], [1.035, 9.883, 6.655]], "Zr": [[0.464, 2.354, 4.781], [5.282, 8.972, 3.65], [5.655, 5.915, 5.081], [7.968, 3.637, 3.864], [8.727, 1.797, 10.11], [2.883, 0.266, 4.173], [5.681, 4.608, 8.647], [0.209, 7.101, 0.252], [3.605, 3.654, 3.574], [0.305, 8.75, 3.23], [8.291, 9.338, 1.058], [6.436, 10.518, 9.057], [8.007, 0.336, 3.874], [8.237, 6.846, 3.196], [5.477, 7.333, 0.092], [5.719, 1.009, 1.438], [5.117, 1.484, 6.36], [1.066, 1.591, 1.434], [0.949, 5.069, 6.614], [3.181, 10.726, 9.221], [2.628, 7.292, 8.731], [8.426, 8.675, 5.999], [0.763, 2.731, 8.778], [2.989, 9.417, 1.363], [2.978, 4.573, 0.138], [5.914, 4.302, 1.333], [8.572, 1.144, 6.895], [0.467, 4.971, 2.917], [8.616, 4.893, 10.684]]}}, "run_times": ["melt and quench on the learned potential PET-MAD-S 1.6 (with VASP's single points, to correct its pressure), 6 runs (99 to 102 atoms): 3,525 to 6,888 s each on 4 vCPUs (AMD EPYC, Intel Xeon).", "r²SCAN+rVV10 relaxation in VASP, 6 runs (99 to 102 atoms): 272 to 777 s each on 16 vCPUs (AMD EPYC, Intel Xeon).", "r²SCAN response to a field in VASP, 4 runs (99 to 102 atoms): 1,227 to 2,965 s each on 16 vCPUs (AMD EPYC, Intel Xeon).", "r²SCAN+rVV10 force constants in VASP, 4 runs (99 to 102 atoms): 513 to 1,031 s each on 16 vCPUs (AMD EPYC, Intel Xeon).", "r²SCAN+rVV10 elastic constants in VASP, 6 runs (99 to 102 atoms): 944 to 2,569 s each on 16 vCPUs (AMD EPYC, Intel Xeon).", "HSE06 levels in VASP, 4 runs (99 to 102 atoms): 169 to 305 s each on 16 vCPUs (AMD EPYC, Intel Xeon).", "r²SCAN optical spectrum in VASP, 4 runs (99 to 102 atoms): 554 to 876 s each on 16 vCPUs (AMD EPYC, Intel Xeon)."]}